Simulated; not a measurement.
{"formula": "CaPtTeO6", "space_group": "P312", "property": "orbital make-up of the electronic states", "method": {"name": "r²SCAN, with Löwdin's projections of the states", "program": "our DFT code", "known_error": "In our tests on 61 crystals, our DFT code and VASP agreed within 0.05 eV on a centre and 1 point on a share nine times in ten, but another choice of orbitals often changes a share by 10 to 60% of itself, and typically moves a centre by 0.1 eV, or by 0.3 for an early metal's d and 0.7 for a metal's p."}, "notes": ["Our DFT code projects the states on free atoms' orbitals, made orthogonal by Löwdin's method, and our own script averages over energy, so counts and shares are approximate.", "A shell's centre is the mean energy of the middle 80% of its filled states, over all its element's atoms, and its marks are the means around their 10% and 90% points. Its count includes its share of the bonds, so a formally empty shell has one too.", "What a shell has below the lowest energy that is counted, as in the 2s bands of N, O and F, is left out, so its count can be short.", "Energies are from the valence-band top, and states are counted down to −12 eV, or −17 for Te 5s. A shell may have gaps between its marks, so its centre is a mean and needn't be a level. Weight in a distant band can pull a mark far out, and the centre too.", "The shares of the highest filled and the lowest empty state are means over any states that are degenerate with them. Those within 0.3 eV can differ, since a flatter band nearby can outweigh that state.", "The rest of the states lies in shells that aren't named, such as most elements' outer s, or in no orbital, as between the atoms. Most metals' empty p shells aren't projected on, so their neighbours' counts and shares take in part of that weight.", "The empty d shell of Ca is projected on for the shares, and not for the counts.", "The d shell of Ca is wide enough to take in part of the neighbours' states, so its weight in the filled states can be too high.", "These states are calculated without spin–orbit coupling, which would split Pt 5d and Te 5p.", "The remaining notes are on the crystal's structure and ground state.", "In our tests on compounds of Rh, Ir, Pd, Pt or Au with oxygen or a halogen, the gap in r²SCAN was typically 30 to 50% narrower than HSE06's, which may itself be too wide."], "structure": {"cell": {"a": 5.204, "c": 5.017}, "sites": [["Ca", "1a", 0, 0, 0], ["Pt", "1d", "1/3", "2/3", 0.5], ["Te", "1f", "2/3", "1/3", 0.5], ["O", "6l", 0.3677, 0.0099, 0.7133]], "relaxed_in": "r²SCAN", "starting_structure": "a calculated one, made by putting other elements into a structure from the Materials Project or the Crystallography Open Database and relaxing it with the learned potential PET-OMat"}, "values": {"filled_shells": {"Pt 5d": {"electrons_per_atom": 7.6, "centre_eV": -3.47, "lower_mark_eV": -6.7, "upper_mark_eV": -0.3}, "Te 5s": {"electrons_per_atom": 0.8, "centre_eV": -9.91, "lower_mark_eV": -10.2, "upper_mark_eV": -5.8}, "Te 5p": {"electrons_per_atom": 1.2, "centre_eV": -5.99, "lower_mark_eV": -7.0, "upper_mark_eV": -2.9}, "O 2p": {"electrons_per_atom": 5.0, "centre_eV": -3.3, "lower_mark_eV": -6.4, "upper_mark_eV": -0.9}}, "shares_within_0.3_eV_of_the_valence_band_top_percent": {"O 2p": 59, "Pt 5d": 38, "Te 5p": 1, "Ca 3d": 1, "the rest": 2}, "shares_within_0.3_eV_of_the_conduction_band_bottom_percent": {"Pt 5d": 45, "O 2p": 37, "Te 5p": 4, "Ca 3d": 2, "Te 5s": 1, "the rest": 11}, "shares_of_the_highest_filled_state_percent": {"O 2p": 61, "Pt 5d": 37, "Te 5p": 1, "the rest": 1}, "shares_of_the_lowest_empty_state_percent": {"Pt 5d": 46, "O 2p": 35, "Te 5p": 5, "Ca 3d": 2, "Te 5s": 1, "the rest": 11}}, "ground_state": {"method": "r²SCAN", "program": "our DFT code", "energy_above_hull_meV_per_atom": 0, "magnetic_order": "none"}, "repeats": [{"of": "the analysis of the shells", "report": ["Our own script projected VASP's r²SCAN states of our DFT code's structure on free atoms' orbitals, made orthogonal by Löwdin's method, so counts and shares are approximate.", "Filled states per atom, of the shells that this analysis covers, with their centre, and in brackets their mean energies around the 10% and the 90% mark: Pt 5d, 7.6 electrons at −3.47 eV (−6.66 to −0.26); Te 5s, 0.8 electrons at −9.94 eV (−10.27 to −5.82); Te 5p, 1.2 electrons at −6.00 eV (−6.97 to −2.89); O 2p, 5.0 electrons at −3.30 eV (−6.42 to −0.92).", "Energies are from the valence-band top, and states are counted down to −12 eV, or −17 for Te 5s. A shell may have gaps between its marks, and a little weight in a distant band can pull either one far out."]}, {"of": "the analysis of the band edges", "report": ["Our own script projected VASP's r²SCAN states of our DFT code's structure on free atoms' orbitals, made orthogonal by Löwdin's method, so counts and shares are approximate.", "States within 0.3 eV of the valence-band top: 60% O 2p, 37% Pt 5d, 1% Te 5p and 1% Ca 3d. The highest filled state itself is 61% O 2p, 36% Pt 5d and 1% Te 5p.", "States within 0.3 eV of the conduction-band bottom: 45% Pt 5d, 37% O 2p, 4% Te 5p, 2% Ca 3d, 1% Te 5s and 11% in other orbitals. The lowest empty state itself is 46% Pt 5d, 35% O 2p, 5% Te 5p, 2% Ca 3d, 1% Te 5s and 11% in other orbitals.", "The analysis covers only Ca 3d, Pt 5d, Te 5s, Te 5p and O 2p, so any other shell, such as the s of Ca and Pt, counts among the other orbitals, however large its part."]}], "run_times": {"this_property": ["Our DFT code, r²SCAN single point with density of states, 2 runs (9 atoms, 180 k-points, 1,584-point k-mesh for the density of states): 11 to 14 s each on 16 vCPUs (AMD EPYC).", "Of these, the runs added for the analysis of the shells (methods run: r²SCAN) used 2.9 vCPU-minutes.", "Of these, the runs added for the analysis of the band edges (methods run: r²SCAN) used 3.7 vCPU-minutes.", "A calculation may also rest on runs that weren't added for it."]}}